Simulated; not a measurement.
{"formula": "WO3", "space_group": "Pbcm", "property": "Raman spectrum", "method": {"name": "harmonic modes at Γ, from force constants, Born charges and Raman tensors by perturbation theory in r²SCAN, with Placzek's formula for a powder's areas at 532 nm and 300 K, off resonance", "program": "The DFT code, with our own scripts for the modes, their symmetries and their areas", "known_error": "In our tests on 40 insulators, half of 110 measured Raman lines were met within 1.4%, and nine in ten within 7%; none of those crystals had an imaginary mode at Γ."}, "notes": ["Strongest means of largest area. Widths aren't calculated, and a narrow line may stand taller.", "A mode whose frequency is imaginary or zero has no Raman strength.", "Only a few kinds of bond are examined in naming a mode's motion, so it may also stretch others.", "A negative frequency is an imaginary one.", "The values leave out spin–orbit coupling.", "The remaining notes are on the crystal's structure and ground state.", "A real form can lie above another if it is made at high pressure or temperature. DFT can also misrank two forms, as r²SCAN puts rutile above anatase, and hcp Co above bcc.", "The gap in r²SCAN is typically 20 to 30% too narrow, by our tests."], "caution": "Some of these results are doubtful; see the notes after them.", "values": {"lines_allowed_by_symmetry": 24, "strongest_line_cm-1": null, "strongest_line_percent_of_area": null, "strongest_line_efficiency_1e-9_per_cm_per_sr": null, "total_efficiency_1e-9_per_cm_per_sr": null, "lines": [{"frequency_cm-1": -54, "symmetry": "B2g", "area_percent_of_strongest": null, "kinetic_energy_and_motion": "O 100%"}, {"frequency_cm-1": 34, "symmetry": "B2g", "area_percent_of_strongest": null, "kinetic_energy_and_motion": "W 99%"}, {"frequency_cm-1": 71, "symmetry": "Ag", "area_percent_of_strongest": null, "kinetic_energy_and_motion": "W 82%, O 18%"}, {"frequency_cm-1": 72, "symmetry": "B1g", "area_percent_of_strongest": null, "kinetic_energy_and_motion": "W 84%, O 16%"}, {"frequency_cm-1": 85, "symmetry": "Ag", "area_percent_of_strongest": null, "kinetic_energy_and_motion": "W 85%, O 15%"}, {"frequency_cm-1": 193, "symmetry": "B2g", "area_percent_of_strongest": null, "kinetic_energy_and_motion": "O 99%"}, {"frequency_cm-1": 196, "symmetry": "B1g", "area_percent_of_strongest": null, "kinetic_energy_and_motion": "W 77%, O 23%"}, {"frequency_cm-1": 230, "symmetry": "B3g", "area_percent_of_strongest": null, "kinetic_energy_and_motion": "W 58%, O 42%"}, {"frequency_cm-1": 264, "symmetry": "B1g", "area_percent_of_strongest": null, "kinetic_energy_and_motion": "O 96%"}, {"frequency_cm-1": 273, "symmetry": "Ag", "area_percent_of_strongest": null, "kinetic_energy_and_motion": "O 91%"}, {"frequency_cm-1": 288, "symmetry": "B3g", "area_percent_of_strongest": null, "kinetic_energy_and_motion": "O 98%"}, {"frequency_cm-1": 301, "symmetry": "Ag", "area_percent_of_strongest": null, "kinetic_energy_and_motion": "O 88%"}, {"frequency_cm-1": 302, "symmetry": "B1g", "area_percent_of_strongest": null, "kinetic_energy_and_motion": "O 91%"}, {"frequency_cm-1": 331, "symmetry": "Ag", "area_percent_of_strongest": null, "kinetic_energy_and_motion": "O 95%"}, {"frequency_cm-1": 340, "symmetry": "B3g", "area_percent_of_strongest": null, "kinetic_energy_and_motion": "O 99%"}, {"frequency_cm-1": 371, "symmetry": "B1g", "area_percent_of_strongest": null, "kinetic_energy_and_motion": "O 86%"}, {"frequency_cm-1": 428, "symmetry": "B3g", "area_percent_of_strongest": null, "kinetic_energy_and_motion": "O 62%, W 38%"}, {"frequency_cm-1": 450, "symmetry": "B2g", "area_percent_of_strongest": null, "kinetic_energy_and_motion": "O 100%"}, {"frequency_cm-1": 576, "symmetry": "B2g", "area_percent_of_strongest": null, "kinetic_energy_and_motion": "O 100%; stretches W–O"}, {"frequency_cm-1": 709, "symmetry": "Ag", "area_percent_of_strongest": null, "kinetic_energy_and_motion": "O 96%; stretches W–O"}, {"frequency_cm-1": 747, "symmetry": "B1g", "area_percent_of_strongest": null, "kinetic_energy_and_motion": "O 96%; stretches W–O"}, {"frequency_cm-1": 787, "symmetry": "B1g", "area_percent_of_strongest": null, "kinetic_energy_and_motion": "O 92%; stretches W–O"}, {"frequency_cm-1": 790, "symmetry": "Ag", "area_percent_of_strongest": null, "kinetic_energy_and_motion": "O 97%; stretches W–O"}, {"frequency_cm-1": 1055, "symmetry": "B1g", "area_percent_of_strongest": null, "kinetic_energy_and_motion": "O 99%; stretches W–O"}], "optical_modes_by_where_symmetry_allows_them": {"Raman": "7Ag + 8B1g + 5B2g + 4B3g", "infrared": "4B1u + 7B2u + 6B3u", "neither Raman nor infrared": "4Au"}, "mean_electronic_permittivity": 5.15}, "measured": ["Measured on WO3 (P21/c): electronic permittivity 5 (300 K)."], "structure": {"cell": {"a": 3.874, "b": 7.728, "c": 7.461}, "sites": [["W", "4d", 0.0495, 0.2182, 0.25], ["O", "4c", 0.9957, 0.25, 0], ["O", "4d", 0.005, 0.9905, 0.25], ["O", "4d", 0.4958, 0.7374, 0.25]], "relaxed_in": "r²SCAN", "starting_structure": "a calculated one from the Materials Project"}, "ground_state": {"method": "r²SCAN", "program": "dft", "energy_above_hull_meV_per_atom": 7, "magnetic_order": "none"}, "notes_on_the_results": {"notes": ["Its lines under 50 cm⁻¹ aren't counted among the strongest, in the shares or in the efficiencies. They lie close to the laser's own line, and their areas go nearly as the inverse square of an unsure frequency. As calculated, and in percent of the strongest line above 50 cm⁻¹, the area is 41 at 34 cm⁻¹.", "By the unsettled areas, the line of largest area above 50 cm⁻¹, at 790 cm⁻¹ and of symmetry Ag, has an efficiency of 5043 × 10⁻⁹ per cm and steradian, and 48% of the area of all the lines above 50 cm⁻¹. Together, they have 10563 × 10⁻⁹ per cm and steradian.", "No strongest line or area counts as a value, since the structure is unstable as calculated.", "In the vibration at 790 cm⁻¹, with the largest move of an atom taken as 0.1 Å, the first-order changes of length include −0.10 to +0.10 Å for W–O (1.77 to 2.12 Å long, and changing most at 1.77).", "With a least direct gap of only 1.91 eV in r²SCAN, the Raman strengths are rough, and in our test a gap of 1.2 eV gave ZnO the wrong strongest line. They grow fast as a gap narrows, so any error in the gap shows in them, and a laser of 2.33 eV that is near the real gap, or above it, gives other strengths, by resonance.", "An imaginary frequency means that in r²SCAN the crystal would distort along that vibration. Moving the atoms along the vibration at 54i cm⁻¹ would lower the space group to P2_1/c.", "The polar mode at 80 cm⁻¹ is so soft that a small error in the forces would move it far.", "Its harmonic spectrum, by frozen waves, has a mode of 54i cm⁻¹ at Γ, so the crystal may distort at 0 K, and all of this is for the undistorted structure.", "The remaining notes are on the crystal's structure and ground state.", "The crystal's relaxation began in space group P2_1/c with 16 atoms in the primitive cell, and ended within 0.03 Å of the higher symmetry of space group Pbcm.", "The crystal lies 7 meV per atom above another structure of this formula, a measured one (COD 2106293) in space group P-1."]}, "run_times": {"this_property": ["r²SCAN DFPT Γ-point phonons, permittivity and Born charges with their ground state (16 atoms, 72 k-points, further k-points of its own for the field's response): 78 s on 16 vCPUs (AMD EPYC).", "r²SCAN DFPT Raman tensors and χ⁽²⁾ with their ground state (16 atoms, 54 k-points, 225-point k-mesh for the density and further k-points of its own for the field's response): 4.2 min on 16 vCPUs (AMD EPYC).", "Together these used 88 vCPU-minutes."]}}